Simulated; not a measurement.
{"formula": "La4Sb3", "space_group": "I-43d", "property": "optical response and colour of a metal", "method": {"name": "r²SCAN+rVV10", "program": "dft", "known_error": "In our tests on 21 metals, its reflectance near 633 nm missed the measured one by 4 percentage points in the median, but by 19 to 28 in copper, TiN and AuAl₂, and in an earlier test by 38 in VN."}, "notes": ["The spectrum is that of independent particles, without local fields or spin–orbit coupling. The free electrons' damping isn't calculated, but taken as 0.1 eV. The transitions between bands are smeared by 0.1 eV, and their lifetimes, which would smooth peaks and dips, are left out.", "A reflectance is a flat surface's at normal incidence, and the colour is that of its mirror reflection in daylight. They and ε are means over polarisations. The film is free-standing and has that mean ε, and the sunlight is AM1.5G. The sphere is far smaller than the wavelength, and a value for a range is a mean over photon energy. The dip is the lowest clear local minimum from 390 to 750 nm, and its place is only rough.", "r²SCAN+rVV10 misplaces the f levels of La, so the transitions from or to them are unreliable.", "The lowest plasmon is taken as the first energy at which ε₁ rises through zero with an ε₂ under 2, or under 5 if that zero is sharp. The strongest peak of energy loss can lie far higher. Over 8 eV ε₁ often grazes zero, so the plasmon can be many eV wide, and another zero could have counted. Its energy hasn't been tested against measurement."], "values": {"unscreened_plasma_energy_of_free_electrons_eV": 2.03, "lowest_plasmon_eV": 13.82, "interband_onset_eV": null, "reflectance_percent": {"450 nm": 37, "550 nm": 31, "633 nm": 29, "650 nm": 31}, "permittivity_at_633_nm": {"ε1": 3.6, "ε2": 6.7}, "dip_in_reflectance": {"wavelength_nm": 610, "reflectance_percent": 27}, "interband_ε2": {"0.5 eV": 36, "0.75 eV": 21, "1 eV": 20, "1.25 eV": 14, "1.5 eV": 11, "2 eV": 6.3, "3 eV": 10, "5 eV": 9.1}, "colour_CIELAB": {"L*": 62, "a*": -2, "b*": -8, "C*": 8}, "sunlight_absorbed_by_an_opaque_piece_percent": 58, "daylight_through_a_10_nm_film_percent": 48, "absorption_of_a_small_sphere_in_water_um2_per_um3": {"400 to 700 nm": 13, "700 to 1350 nm": 10}, "mean_interband_ε2_from_800_to_2500_nm": 18}, "structure": {"cell": {"a": 9.675}, "sites": [["La", "16c", 0.0708, 0.0708, 0.0708], ["Sb", "12a", 0.375, 0, 0.25]], "relaxed_in": "r²SCAN+rVV10", "starting_structure": "a measured one from the Crystallography Open Database"}, "ground_state": {"method": "r²SCAN+rVV10", "program": "dft", "energy_above_hull_meV_per_atom": 0, "magnetic_order": "none"}, "notes_on_the_results": {"notes": ["The mean ε₁ first rises through zero at 1.38 eV, but with an ε₂ of 12 that is too damped to count as a plasmon. The lowest zero that is sharp, or has little loss, is the plasmon at 13.82 eV.", "Up to 8 eV, the mean ε₂ of the transitions between bands has a local peak of 14 at 3.5 eV. It is already over 1 at 0.3 eV, the lowest energy that is looked at, so no onset is given. A clear window, in which it stays under 1 just above the plasmon, is looked for only where the plasmon lies under 5 eV.", "Between 0.5 and 5 eV, a small sphere of it in water absorbs with its most prominent peak at 1.86 eV, where its cross-section for each volume is 16 μm² per μm³ and ε is 2.8 + 7.7i. By 5 eV that cross-section has risen further, to 51. The sphere's plasmon needs ε₁ near −3.5 and a small ε₂."]}, "run_times": {"this_property": ["r²SCAN+rVV10 single point with independent-particle optics (14 atoms, 6×6×6 k-mesh, 217 empty bands): 15 min on 16 vCPUs (Intel Xeon)."]}}